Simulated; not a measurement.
{"formula": "Ba2NiPt6Si", "space_group": "R-3m", "property": "electric field gradients and quadrupole couplings", "method": {"name": "r²SCAN", "program": "our DFT code", "known_error": "These runs use's own PAW data, which differ from the ground state's."}, "notes": ["The gradients are for atoms at rest. Vzz is the tensor's principal value of largest size. A coupling is the size of eQVzz/h, for the isotope's tabulated quadrupole moment Q (Stone, IAEA, INDC(NDS)-0833, 2021).", "Spin–orbit coupling is left out, which can move the gradients at and beside Pt. In our tests it moved some heavy elements' by next to nothing, and Bi's in Bi₂Se₃ by over half.", "We haven't compared a gradient at Pt with measurement, so the known error doesn't cover it."], "caution": "Some of these results are doubtful; see the notes after them.", "values": {"sites": {"Ba": {"Vzz_1e21_V_per_m2": -9.25, "asymmetry": 0.0, "isotope": "137Ba", "quadrupole_coupling_size_MHz": 52.8, "highest_NQR_line_MHz": 26.4}, "Ni": {"Vzz_1e21_V_per_m2": -1.39, "asymmetry": 0.0, "isotope": "61Ni", "quadrupole_coupling_size_MHz": 5.43, "highest_NQR_line_MHz": 2.72}, "Pt": {"Vzz_1e21_V_per_m2": -24.3, "asymmetry": 0.94, "Vzz_axis": "towards a neighbouring Ni"}, "Si": {"Vzz_1e21_V_per_m2": -4.91, "asymmetry": 0.0}}}, "structure": {"cell": {"a": 6.824, "c": 15.294}, "sites": [["Ba", "6c", 0, 0, 0.1958], ["Ni", "3a", 0, 0, 0], ["Pt", "18h", 0.1323, 0.8677, 0.6224], ["Si", "3b", 0, 0, 0.5]], "relaxed_in": "r²SCAN", "starting_structure": "a calculated one from the Alexandria database"}, "ground_state": {"method": "r²SCAN", "program": "our DFT code", "energy_above_hull_meV_per_atom": 66, "magnetic_order": "none"}, "notes_on_the_results": {"notes": ["By Löwdin's projections in our DFT code, Pt's d orbitals hold 9.04 electrons, and dxy + dx²−y² − (dxz + dyz)/2 − dz² is +0.22, with z along the axis of Vzz. These counts move charge from anions to cations, so they compare only between sites with like neighbours, and to about 0.03 electron. A positive imbalance makes Vzz more positive, but uneven p orbitals, which aren't counted, often outweigh it.", "The gradient at Pt is what is left of large parts that cancel.", "The gradient at Ni is less sure than the known error says. In our repeats of gradients over 0.3 × 10²¹ V/m² that passed our other checks, our DFT code's and VASP's sizes differed by over a quarter at 17 of 48 sites of Ni, against 4% of the sites of most other elements.", "At Ba, Ni and Si, a coarser mesh of k-points may change the gradient by up to a quarter, or by 0.04 × 10²¹ V/m² where it is small.", "Where the asymmetry is near 1, Vzz's sign and axis say little."]}, "run_times": {"this_property": ["Our DFT code, r²SCAN single point with electric field gradients (10 atoms, 13×13×13 k-mesh): 98 s on 4 vCPUs (Intel Xeon).", "Our DFT code, r²SCAN single point with electric field gradients on a coarser k-mesh as a check (10 atoms, 10×10×10 k-mesh): 42 s on 4 vCPUs (Intel Xeon).", "Our DFT code, r²SCAN single point (10 atoms, 8×8×8 k-mesh): 22 s on 4 vCPUs (AMD EPYC).", "Together these used 11 vCPU-minutes."]}}